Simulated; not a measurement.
{"material": "amorphous SiO₂/largely crystalline HfO₂ with an oxide layer of 50% Lu and 50% Yb", "family": "dipole layers between amorphous silica and largely crystalline hafnia", "design": {"dopant": "Lu", "codopant": "Yb", "share": 50}, "added_cations_1e14_per_cm2": {"Lu": 3.63, "Yb": 3.63}, "method": "Learned potentials made this structure. NEP89 quenched the two films, and PET-MAD relaxed them, and then, with every mass set to 25 u, melted the middle of the stack at 5000 K, held it at 3200 K for 4.5 ps, cooled it to 1400 K in 9 ps and then to 100 K, and relaxed it. r²SCAN in VASP at 420 eV (PAW, Γ point, dipole correction) then relaxed it for up to 12 steps, towards 0.12 eV/Å. Atoms tagged 0 stayed where the potentials put them, and those tagged 2 moved as one body. A threshold shift is the vacuum step of a blank, which is the same stack with a layer of HfO₂, less this stack's. The learned potential is poor for open 4f shells, so it melted Lu in place of Yb, and only the DFT relaxation tells the two apart. There Yb is trivalent, with its 4f electrons held in the core, so their levels are left out of the gap. Our DFT code has no PAW file of Eu, Gd or Yb with 4f in the core, so VASP calculated these cells. The undoped ones are our DFT code's.", "check_against_measurements": "This method missed its check: for six elements, differences between mean shifts were 0.32 V off, where 0.25 was allowed and predicting no change gives 0.44. That supports a large change's direction, and not its size. The other quantities are unchecked. No measured shift was compared for Lu. No measured shift was compared for Yb.", "limits": "There is no silicon channel, gate metal or fixed charge, and the layer was put at the interface by hand. The potentials have no explicit long-range electrostatics. PET-MAD's energies favour large dipoles more than r²SCAN's do, so it probably exaggerates differences between layers. The slab's free faces can set its gap. The melt's height is fixed by an assumed volume for each oxide, which the added thickness mostly repeats.", "note": "This is one small glass. Its step scatters from glass to glass by 0.6 to 1.2 V, depending on the layer, so only the mean of many is a prediction. A state's shares are of its weight inside VASP's PAW spheres, and another division would give other shares.", "zero_of_the_shifts": "The blank only adds HfO₂ to HfO₂, which should shift nothing, yet its vacuum step lies 0.26 ± 0.05 V from that of the stack with no layer, for an unknown cause. So the zero of these shifts is unsure by about that much, and those from the blank were mostly more negative than the measured ones.", "threshold_shift_of_all_cells_V": {"mean": -0.288, "standard_error": 0.083, "cells": 128, "mean_from_the_stack_with_no_layer": -0.023}, "r2SCAN": {"vacuum_step_hafnia_less_silica_eV": -1.323, "slab_gap_eV": 4.083, "highest_filled_state_shares": {"Si": 0.0, "O": 0.94, "Hf": 0.06, "Lu": 0.0, "Yb": 0.0}, "lowest_empty_state_shares": {"Si": 0.0, "O": 0.14, "Hf": 0.68, "Lu": 0.04, "Yb": 0.14}, "threshold_shift_V": -0.203, "largest_force_left_eV_per_angstrom": 0.309, "dopants": {"Lu": {"effective_coordination_number": 5.38, "oxygen_bond_angstrom": 2.213, "share_of_its_oxygens_on_Si": 0.5, "share_of_its_oxygens_on_Hf": 0.62}, "Yb": {"effective_coordination_number": 5.2, "oxygen_bond_angstrom": 2.202, "share_of_its_oxygens_on_Si": 0.62, "share_of_its_oxygens_on_Hf": 0.48}}, "Si_O_Si_bridges": 39, "oxygens_on_one_Si": 18, "O_O_bonds": 0}, "structure_from_the_learned_potentials": {"cell_angstrom": [10.5, 10.5, 29.0], "elements": "Si Si O O Si O Si O Si Si O O O O O O Si O O Si O O Si O O O O O Si O O O O Si O O Si Si O O Si O Si Si O O Si Si O O O O O O Si O O O O O O O Si O O Si O Si Si O O Si O O O Hf Hf O Hf Hf O Hf Hf O O O O O O Hf O O O O O O O O O Hf Hf O O O Hf Hf O O O Hf O O O O Hf O Hf O O Hf Hf O Hf Hf Hf Hf O O O O O Hf O Hf O O O O O Hf O O O Hf O O Lu O O Lu Yb Lu Yb O O O Lu O O O Yb Yb O O", "tags": "10101111000111100010000110110000000110011110001110101001110001100001000111221222111212212211122122212112111212222121112212112121112222112121112211111111111111111111", "positions_angstrom": [[0.57, 6.94, 13.405], [3.743, 7.962, 6.092], [5.794, 7.281, 15.366], [6.683, 7.696, 7.988], [9.096, 8.892, 12.001], [1.237, 7.761, 9.463], [6.06, 8.414, 11.271], [2.728, 5.626, 9.168], [7.82, 4.75, 7.146], [2.595, 2.684, 7.422], [5.491, 1.182, 6.259], [5.977, 0.766, 14.982], [1.506, 3.364, 13.981], [2.616, 3.554, 11.668], [5.764, 9.791, 10.385], [7.615, 5.301, 8.664], [2.109, 6.927, 8.402], [10.08, 1.79, 8.258], [6.264, 7.049, 10.359], [6.416, 6.373, 8.872], [4.412, 10.348, 8.221], [3.906, 3.559, 7.741], [4.159, 0.345, 6.685], [4.956, 8.128, 12.394], [3.195, 5.204, 13.938], [9.396, 4.462, 6.982], [4.213, 1.452, 10.412], [4.623, 4.049, 10.23], [6.806, 7.455, 6.376], [1.114, 6.364, 7.27], [6.284, 1.548, 8.755], [2.072, 2.208, 8.858], [2.573, 7.153, 5.24], [4.028, 4.717, 8.862], [5.128, 5.672, 8.209], [7.588, 5.057, 14.136], [0.032, 8.824, 9.21], [6.64, 1.864, 7.19], [7.368, 5.939, 6.12], [1.085, 5.659, 12.499], [8.311, 3.688, 14.467], [0.34, 6.485, 14.917], [1.929, 9.587, 14.163], [9.496, 8.738, 6.448], [3.752, 9.564, 5.792], [1.523, 3.654, 6.749], [4.093, 2.877, 11.237], [0.734, 1.356, 9.307], [7.467, 8.817, 12.086], [0.493, 5.216, 5.053], [9.782, 7.618, 12.724], [6.892, 3.44, 6.913], [0.927, 9.585, 15.421], [9.544, 8.254, 8.009], [1.056, 6.641, 5.678], [9.555, 8.92, 10.474], [0.827, 10.232, 9.043], [0.365, 1.701, 10.81], [3.296, 7.754, 7.657], [2.926, 1.389, 6.531], [8.011, 1.134, 6.792], [1.79, 8.104, 13.388], [2.134, 4.479, 12.911], [10.473, 7.84, 5.495], [5.292, 7.533, 5.76], [9.605, 1.288, 6.764], [10.063, 10.273, 6.383], [5.196, 0.527, 9.478], [0.107, 3.94, 6.044], [7.954, 8.522, 5.906], [10.096, 2.412, 5.656], [7.114, 7.85, 16.111], [3.247, 5.13, 19.436], [1.854, 7.428, 18.726], [1.968, 4.003, 22.13], [8.688, 0.502, 23.512], [6.076, 1.92, 16.68], [4.686, 7.508, 21.937], [3.441, 0.504, 23.522], [6.102, 2.254, 22.412], [9.607, 3.868, 15.537], [3.392, 6.399, 17.822], [3.201, 1.397, 17.812], [9.939, 4.006, 21.926], [8.497, 1.998, 19.993], [9.938, 0.505, 21.93], [4.737, 2.257, 23.888], [7.969, 8.967, 15.295], [4.687, 0.508, 21.934], [0.855, 5.754, 22.412], [1.512, 2.555, 16.976], [0.558, 5.545, 20.216], [8.696, 2.491, 13.431], [9.936, 7.505, 21.927], [1.967, 7.506, 22.132], [6.191, 9.254, 20.23], [9.985, 2.257, 23.886], [7.545, 9.255, 23.936], [7.545, 5.75, 23.941], [9.982, 2.316, 16.914], [6.102, 9.254, 22.414], [2.524, 10.158, 18.112], [5.118, 0.873, 18.157], [2.294, 2.254, 23.947], [1.564, 8.775, 17.164], [10.068, 0.645, 19.898], [0.734, 2.386, 20.204], [2.296, 9.255, 23.946], [9.866, 3.949, 18.265], [3.44, 7.504, 23.524], [7.217, 0.504, 22.12], [4.687, 4.012, 21.936], [1.967, 0.504, 22.134], [3.866, 2.257, 15.942], [0.854, 2.254, 22.416], [5.96, 2.346, 20.314], [10.469, 7.478, 19.695], [6.326, 5.486, 20.26], [9.986, 9.25, 23.886], [8.691, 7.5, 23.513], [1.495, 4.012, 19.172], [7.544, 2.252, 23.935], [6.855, 0.637, 19.551], [6.726, 7.48, 19.394], [0.853, 9.253, 22.415], [2.567, 4.004, 15.72], [7.217, 4.004, 22.122], [3.215, 2.731, 19.225], [2.892, 7.621, 16.266], [5.266, 6.773, 18.256], [7.214, 7.502, 22.128], [3.44, 4.004, 23.523], [9.986, 5.751, 23.883], [8.69, 4.001, 23.511], [10.16, 8.027, 17.632], [8.545, 9.907, 19.375], [4.737, 5.755, 23.898], [8.613, 6.611, 19.45], [2.294, 5.755, 23.943], [4.974, 4.0, 19.676], [0.538, 9.315, 20.297], [4.099, 5.072, 16.353], [4.739, 9.257, 23.893], [6.1, 5.752, 22.419], [4.752, 2.519, 12.659], [9.278, 0.985, 15.599], [4.036, 7.469, 14.148], [7.039, 8.569, 17.593], [1.63, 5.064, 17.229], [8.678, 4.198, 20.114], [4.108, 1.109, 14.038], [0.178, 1.676, 12.799], [7.922, 0.362, 14.149], [10.466, 0.62, 17.922], [3.525, 9.559, 14.541], [9.485, 10.284, 12.765], [8.868, 9.824, 17.163], [7.177, 3.14, 15.565], [7.634, 1.158, 17.638], [7.886, 6.434, 16.524], [6.26, 5.134, 15.967], [9.935, 5.803, 16.625], [5.845, 3.691, 17.835], [1.889, 0.503, 13.375]]}, "structure_after_r2SCAN": {"cell_angstrom": [10.5, 10.5, 29.0], "elements": "Si Si O O Si O Si O Si Si O O O O O O Si O O Si O O Si O O O O O Si O O O O Si O O Si Si O O Si O Si Si O O Si Si O O O O O O Si O O O O O O O Si O O Si O Si Si O O Si O O O Hf Hf O Hf Hf O Hf Hf O O O O O O Hf O O O O O O O O O Hf Hf O O O Hf Hf O O O Hf O O O O Hf O Hf O O Hf Hf O Hf Hf Hf Hf O O O O O Hf O Hf O O O O O Hf O O O Hf O O Lu O O Lu Yb Lu Yb O O O Lu O O O Yb Yb O O", "tags": "10101111000111100010000110110000000110011110001110101001110001100001000111221222111212212211122122212112111212222121112212112121112222112121112211111111111111111111", "positions_angstrom": [[0.517, 6.761, 13.28], [3.743, 7.962, 6.092], [5.786, 7.016, 15.17], [6.683, 7.696, 7.988], [9.102, 8.748, 11.947], [1.25, 7.765, 9.463], [6.058, 8.404, 11.256], [2.732, 5.628, 9.172], [7.82, 4.75, 7.146], [2.595, 2.684, 7.422], [5.491, 1.182, 6.259], [5.959, 0.565, 14.725], [1.487, 3.174, 13.8], [2.582, 3.503, 11.491], [5.8, 9.784, 10.372], [7.615, 5.301, 8.664], [2.109, 6.927, 8.402], [10.08, 1.79, 8.258], [6.284, 7.04, 10.363], [6.416, 6.373, 8.872], [4.412, 10.348, 8.221], [3.906, 3.559, 7.741], [4.159, 0.345, 6.685], [4.934, 8.133, 12.356], [3.113, 5.077, 13.791], [9.396, 4.462, 6.982], [4.232, 1.416, 10.416], [4.657, 4.035, 10.211], [6.806, 7.455, 6.376], [1.114, 6.364, 7.27], [6.284, 1.548, 8.755], [2.072, 2.208, 8.858], [2.573, 7.153, 5.24], [4.028, 4.717, 8.862], [5.128, 5.672, 8.209], [7.436, 4.708, 13.934], [0.033, 8.808, 9.204], [6.64, 1.864, 7.19], [7.368, 5.939, 6.12], [0.972, 5.481, 12.356], [8.28, 3.416, 14.289], [0.323, 6.32, 14.799], [1.883, 9.385, 14.005], [9.496, 8.738, 6.448], [3.752, 9.564, 5.792], [1.523, 3.654, 6.749], [4.086, 2.863, 11.194], [0.733, 1.356, 9.309], [7.463, 8.816, 12.094], [0.493, 5.216, 5.053], [9.702, 7.421, 12.624], [6.892, 3.44, 6.913], [0.887, 9.331, 15.269], [9.544, 8.254, 8.009], [1.056, 6.641, 5.678], [9.49, 8.82, 10.413], [0.804, 10.228, 9.07], [0.362, 1.692, 10.811], [3.296, 7.754, 7.657], [2.926, 1.389, 6.531], [8.011, 1.134, 6.792], [1.739, 7.92, 13.204], [2.062, 4.348, 12.761], [10.473, 7.84, 5.495], [5.292, 7.533, 5.76], [9.605, 1.288, 6.764], [10.063, 10.273, 6.383], [5.211, 0.513, 9.468], [0.107, 3.94, 6.044], [7.954, 8.522, 5.906], [10.096, 2.412, 5.656], [7.132, 7.568, 15.882], [3.293, 4.812, 19.198], [1.895, 7.128, 18.5], [2.019, 3.679, 21.851], [8.738, 0.178, 23.233], [6.057, 1.623, 16.462], [4.737, 7.184, 21.658], [3.492, 0.18, 23.243], [6.153, 1.929, 22.132], [9.643, 3.646, 15.265], [3.434, 6.1, 17.618], [3.193, 1.097, 17.568], [9.989, 3.682, 21.647], [8.517, 1.685, 19.708], [9.988, 0.181, 21.651], [4.788, 1.933, 23.609], [7.949, 8.728, 15.087], [4.738, 0.184, 21.655], [0.905, 5.43, 22.133], [1.524, 2.3, 16.769], [0.626, 5.24, 19.964], [8.609, 2.222, 13.236], [9.986, 7.181, 21.648], [2.018, 7.182, 21.853], [6.243, 8.918, 19.975], [10.036, 1.932, 23.607], [7.596, 8.931, 23.657], [7.595, 5.426, 23.662], [9.995, 2.06, 16.658], [6.152, 8.93, 22.135], [2.482, 9.877, 17.845], [5.094, 0.579, 17.921], [2.345, 1.93, 23.668], [1.582, 8.445, 16.93], [10.086, 0.335, 19.634], [0.753, 2.078, 19.949], [2.346, 8.931, 23.667], [9.868, 3.661, 18.015], [3.49, 7.18, 23.244], [7.267, 0.18, 21.841], [4.738, 3.687, 21.657], [2.018, 0.18, 21.854], [3.856, 1.981, 15.723], [0.905, 1.93, 22.136], [6.003, 2.021, 20.05], [10.521, 7.178, 19.461], [6.382, 5.146, 19.999], [10.037, 8.926, 23.607], [8.741, 7.176, 23.234], [1.54, 3.701, 18.934], [7.594, 1.928, 23.656], [6.866, 0.294, 19.284], [6.788, 7.147, 19.15], [0.904, 8.929, 22.136], [2.582, 3.746, 15.524], [7.268, 3.68, 21.842], [3.237, 2.428, 18.981], [2.954, 7.33, 16.066], [5.316, 6.45, 18.022], [7.264, 7.178, 21.849], [3.49, 3.68, 23.244], [10.036, 5.427, 23.604], [8.741, 3.677, 23.232], [10.186, 7.745, 17.429], [8.579, 9.61, 19.119], [4.787, 5.431, 23.619], [8.673, 6.282, 19.162], [2.344, 5.431, 23.664], [4.997, 3.666, 19.439], [0.568, 9.01, 20.038], [4.111, 4.788, 16.146], [4.789, 8.932, 23.613], [6.15, 5.428, 22.14], [4.66, 2.522, 12.657], [9.302, 0.738, 15.354], [4.002, 7.278, 14.042], [7.104, 8.238, 17.387], [1.654, 4.794, 17.028], [8.706, 3.831, 19.862], [4.091, 0.869, 13.803], [0.15, 1.504, 12.772], [7.888, 0.114, 13.931], [10.443, 0.391, 17.67], [3.466, 9.351, 14.435], [9.591, 10.095, 12.703], [8.916, 9.544, 16.91], [7.291, 2.863, 15.518], [7.58, 0.757, 17.374], [7.914, 6.145, 16.234], [6.248, 4.846, 15.79], [9.949, 5.541, 16.486], [5.832, 3.385, 17.605], [1.872, 0.315, 13.238]]}, "run_times": ["melt and quench of 2 cells with the learned potential PET-MAD, 64 runs (164 atoms): 2,031 to 5,452 s each on 4 vCPUs (AMD EPYC, Intel Xeon).", "r²SCAN relaxation in VASP, 128 runs (164 atoms): 2,058 to 8,592 s each on 16 vCPUs (AMD EPYC, Intel Xeon).", "HSE06 single point in VASP, 4 runs (164 atoms): 1,301 to 2,022 s each on 16 vCPUs (AMD EPYC, Intel Xeon)."]}